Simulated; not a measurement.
{"series": "MoH2Cp2* (Cp is cyclopentadienyl, C5H5), on the clean faces of conductors", "what_changes": "the face", "about": "These values are gathered from the members' own records, and the series may have further members that aren't given here. A pair of members is compared in the methods that have both. The methods disagree on it if two put it in opposite orders, each by more than any stated margin, and it's otherwise too close to tell if one is within that margin. Signs are counted likewise. A percentage is null where the mean size is within the margin. Agreement between methods doesn't show that they're right.", "quantities": [{"quantity": "the energy of MoH2Cp2(g) → MoH2Cp2*, in eV", "methods_and_checks": ["Plane-wave PAW DFT. rev-vdW-DF2 made the structures and vibrations, from starts that learned potentials proposed, and r²SCAN+rVV10, optB88-vdW and RPBE are single points on those structures. optB88-vdW is close kin to rev-vdW-DF2, so their agreement shows little, and RPBE has no dispersion, so it binds large fragments too weakly. A star marks what is adsorbed. Each fragment is alone in its cell on a clean face, where a film that grows is crowded and rough. Energies are electronic, with no zero-point energy unless they say so. Against 9 binding energies of H, O and small molecules on Ru, Rh and Ir, derived from measurements, the mean absolute error was 0.33 eV (29% of the mean size) in rev-vdW-DF2, 0.49 (43%) in r²SCAN+rVV10, 0.33 (29%) in optB88-vdW and 0.29 (25%) in RPBE. In rev-vdW-DF2, all of them were too strong. RPBE's error is mostly that of NH₃ and two alkanes, which it binds too weakly or not at all. In rev-vdW-DF2, 7 differences between them of over 0.2 eV (0.61 on average) were 25% off, and 100% had the right sign. So rev-vdW-DF2 missed our pass mark (0.2 eV and 25%, with differences under 50% off and 85% right in sign). Trends between faces are barely tested. No measured case had a halogen, a precursor or a large ligand, or was on Mo or a compound. In all 26 whole reactions that were checked against tabulated enthalpies (of metal halides, carbonyls and RuO₄), all four methods put the way from the gaseous precursor to the film too far uphill, by a mean 1.6 to 1.9 eV a molecule (47% to 57% of the mean size). Their spread doesn't show this error, and how it's shared among the steps is unknown."], "members": [{"member": "Mo(110)", "note": "It has a ring that lies on the slab, and holds its Mo by only one carbon, so it's well on the way to splitting. In DFT 2 of its 5 starts didn't stay whole, and the lowest of those became MoH2(cyclo[CCHCHCHCH])(Cp)* + H*, so this minimum may be a high and short-lived one, whose energy is no guide to how strongly the face binds it.", "rev-vdW-DF2": -4.62, "r²SCAN+rVV10": -5.03, "optB88-vdW": -4.42, "RPBE": -2.34}, {"member": "Mo(111)", "note": "It has a ring that lies on the slab, and holds its Mo by only one carbon, so it's well on the way to splitting. In DFT 2 of its 5 starts didn't stay whole, and the lowest of those became MoH2(Cp)* + (Cp)*, so this minimum may be a high and short-lived one, whose energy is no guide to how strongly the face binds it.", "rev-vdW-DF2": -5.24, "r²SCAN+rVV10": -5.76, "optB88-vdW": -5.02, "RPBE": -2.78}, {"member": "Mo(321)", "note": "It has a ring that lies on the slab, and holds its Mo by only one carbon, so it's well on the way to splitting.", "rev-vdW-DF2": -4.55, "r²SCAN+rVV10": -5.07, "optB88-vdW": -4.32, "RPBE": -2.2}, {"member": "Mo₃Si(110)", "rev-vdW-DF2": -1.43, "r²SCAN+rVV10": -1.45, "optB88-vdW": -1.45, "RPBE": 0.24}, {"member": "Mo₅Si₃(110)", "rev-vdW-DF2": -1.57, "r²SCAN+rVV10": -1.71, "optB88-vdW": -1.64, "RPBE": 0.1}, {"member": "hexagonal MoSi₂(10-11)", "rev-vdW-DF2": -1.24, "r²SCAN+rVV10": -1.33, "optB88-vdW": -1.34, "RPBE": 0.03}, {"member": "tetragonal MoSi₂(110)", "rev-vdW-DF2": -2.82, "r²SCAN+rVV10": -2.84, "optB88-vdW": -2.83, "RPBE": -0.8}, {"member": "tetragonal MoSi₂(112)", "note": "In DFT 1 of its 4 starts didn't stay whole, and the lowest of those became MoHCp2* + H*, so this minimum may be a high and short-lived one, whose energy is no guide to how strongly the face binds it.", "rev-vdW-DF2": -1.34, "r²SCAN+rVV10": -1.46, "optB88-vdW": -1.41, "RPBE": -0.1}, {"member": "β-Mo₂N(001)", "note": "It has a ring that lies on the slab, and holds its Mo by only one carbon, so it's well on the way to splitting.", "rev-vdW-DF2": -3.89, "r²SCAN+rVV10": -4.25, "optB88-vdW": -3.81, "RPBE": -1.31}], "agreement": {"margin": 0.05, "all methods but RPBE": {"on_each_member's_sign": {"agree": 9, "disagree": 0}, "on_each_pair's_order": {"agree": 34, "disagree": 0, "too_close_to_tell": 2}}, "all methods": {"on_each_member's_sign": {"agree": 6, "disagree": 2, "too_close_to_tell": 1}, "on_each_pair's_order": {"agree": 31, "disagree": 4, "too_close_to_tell": 1}}, "r²SCAN+rVV10 against rev-vdW-DF2": {"on_each_member's_sign": {"agree": 9, "disagree": 0}, "on_each_pair's_order": {"agree": 34, "disagree": 0, "too_close_to_tell": 2}, "mean_difference": -0.244, "mean_absolute_difference_as_percent_of_the_mean_size": 8.2, "mean_absolute_difference_in_changes_between_members_as_percent_of_their_mean_size": 12.7}, "optB88-vdW against rev-vdW-DF2": {"on_each_member's_sign": {"agree": 9, "disagree": 0}, "on_each_pair's_order": {"agree": 35, "disagree": 0, "too_close_to_tell": 1}, "mean_difference": 0.0511, "mean_absolute_difference_as_percent_of_the_mean_size": 3.7, "mean_absolute_difference_in_changes_between_members_as_percent_of_their_mean_size": 8.2}, "RPBE against rev-vdW-DF2": {"on_each_member's_sign": {"agree": 6, "disagree": 2, "too_close_to_tell": 1}, "on_each_pair's_order": {"agree": 32, "disagree": 4}, "mean_difference": 1.95, "mean_absolute_difference_as_percent_of_the_mean_size": 65.7, "mean_absolute_difference_in_changes_between_members_as_percent_of_their_mean_size": 31.7}}}]}